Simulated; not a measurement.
{"material": "Ca(111) on Ga-ended Ti₂GaC(0001) (211 MAX structure)", "family": "metal films on conducting carbides and nitrides", "design": {"metal": "Ca(111)", "substrate": "Ti2GaC(0001):Ga"}, "interface": "Ca(111) on Ga-ended Ti₂GaC(0001) (211 MAX structure)", "metal_structure": "fcc", "model": "A clean film on a clean face, at 0 K. It is strained to a common cell with at least six of its atoms to a layer, and never to a smaller one or a multiple of that, even where the two lattices match, so it usually meets the face at many different sites. The work of adhesion is the work to part them, or twice the metal's surface energy if that is less. The contact angle follows from it by the Young–Dupré equation.", "method": "r²SCAN+rVV10 with PAW at 450 eV, in the DFT code. The learned potential PET-MAD searched for the face's reconstruction and the film's placing, and DFT relaxed the lowest that it found, with the ceramic's lower half held and the film's outer layers rigid. There is no dipole correction. Each material's crystal and surface energy, and an insulator's band edges, were calculated once beforehand, and aren't among this design's timed runs.", "check_against_measurements": {"summary": "The work of adhesion was compared with published wetting, mostly read at second hand (Samsonov 1980, Xiao 1996, Nicholas 1998, Frage 2002, and others). Nearly all is of liquid drops, whose works were divided by 0.78, the median ratio of the liquids' measured tensions to the calculated surface energies. Only six pairs on these crystals were scored, too few for a verdict. Changes between Ag, Cu, Co and Ni on TiN were 0.89 J/m² off, against 1.68 for predicting none. The one change of substrate was 2.7 J/m² off, against a single doubtful angle for Co on ZrN, so the least change is supported only for a change of metal. On TiN and TiC, Ag, Cu, Co and Sn came out 0.5 to 1.2 J/m² too high. Pairs that reacted in the laboratory or were disputed were left out, though some are allowed here, such as Co on TiC. The angle was not scored, and the height is unchecked. Those six are all on the rock salt structure. Two that were found later, Cu on Mo₂C and Ag on Ti₂SnC, were missed by 0.1 and 0.2 J/m². The second was calculated to wet fully, so its value is just twice silver's surface energy. The other structures are unchecked, as are films of Sb, Bi and compounds.", "properties": {"work of adhesion": {"bar": "missed, with an error in a change of 1.30 J/m² where at most 0.45 was allowed, on 4 independent changes where 8 were needed", "least_change_taken_as_resolved": "1.5 J/m²"}}}, "warnings": ["This face's ending names its highest atoms, or an ionic crystal's highest cation, which needn't make up its whole outer plane."], "work_of_adhesion_J_per_m2": 1.12, "work_to_part_J_per_m2": 2.11, "work_to_part_before_sides_relax_J_per_m2": 2.37, "work_to_part_by_PET_MAD_J_per_m2": 1.91, "given_back_as_sides_relax_J_per_m2": {"film": 0.1, "ceramic": 0.16}, "contact_angle_degrees": 0, "metal_surface_energy_J_per_m2": 0.56, "ceramic_surface_energy_mean_of_both_faces_J_per_m2": 2.48, "first_layer_above_highest_ceramic_atom_angstrom": 2.13, "first_layer_to_nearest_ceramic_atom": {"Ca–Ti": {"least_angstrom": 4.41, "mean_angstrom": 4.63, "film_atoms": 7, "film_atoms_near_the_least": 5, "near_means_within_angstrom": 0.35}, "Ca–C": {"least_angstrom": 5.48, "mean_angstrom": 5.73, "film_atoms": 7, "film_atoms_near_the_least": 4, "near_means_within_angstrom": 0.35}, "Ca–Ga": {"least_angstrom": 2.93, "mean_angstrom": 2.99, "film_atoms": 7, "film_atoms_near_the_least": 7, "near_means_within_angstrom": 0.35}}, "in_the_top_angstrom_of_a_cell_of_the_bare_face": "1 Ga", "area_angstrom2": 97.4, "film_principal_strains": [0.0216, 0.0216], "angle_as_laid_between_film_shortest_in_plane_bond_and_face_shortest_repeat_degrees": 10.9, "k_mesh": [3, 3, 1], "crystals": ["Ti₂GaC is indexed in P63/mmc, with a = 3.061 Å, c = 13.313 Å, as DFT relaxed it. It started from the Materials Project's entry mp-12537, which PET-MAD relaxed first."], "structure_relaxed_by_PET_MAD": {"cell_angstrom": [[-9.184, -5.302, 0.0], [0.0, -10.604, 0.0], [0.0, 0.0, 34.207]], "elements": ["Ti", "Ti", "Ti", "Ti", "Ti", "Ti", "Ti", "Ti", "Ti", "Ti", "Ti", "Ti", "C", "C", "C", "C", "C", "C", "C", "C", "C", "C", "C", "C", "Ti", "Ti", "Ti", "Ti", "Ti", "Ti", "Ti", "Ti", "Ti", "Ti", "Ti", "Ti", "Ga", "Ga", "Ga", "Ga", "Ga", "Ga", "Ga", "Ga", "Ga", "Ga", "Ga", "Ga", "Ti", "Ti", "Ti", "Ti", "Ti", "Ti", "Ti", "Ti", "Ti", "Ti", "Ti", "Ti", "C", "C", "C", "C", "C", "C", "C", "C", "C", "C", "C", "C", "Ti", "Ti", "Ti", "Ti", "Ti", "Ti", "Ti", "Ti", "Ti", "Ti", "Ti", "Ti", "Ga", "Ga", "Ga", "Ga", "Ga", "Ga", "Ga", "Ga", "Ga", "Ga", "Ga", "Ga", "Ca", "Ca", "Ca", "Ca", "Ca", "Ca", "Ca", "Ca", "Ca", "Ca", "Ca", "Ca", "Ca", "Ca", "Ca", "Ca", "Ca", "Ca", "Ca", "Ca", "Ca", "Ca", "Ca", "Ca", "Ca", "Ca", "Ca", "Ca"], "positions_angstrom": [[-6.123, -12.372, 5.5], [-4.592, -9.721, 5.5], [-6.123, -7.07, 5.5], [-1.531, -9.721, 5.5], [-3.062, -7.07, 5.5], [-4.592, -4.419, 5.5], [-0.001, -7.07, 5.5], [-1.531, -4.419, 5.5], [-3.062, -1.768, 5.5], [-7.654, -9.721, 5.5], [-0.001, -1.768, 5.5], [-7.654, -4.419, 5.5], [-7.654, -13.256, 6.615], [-6.124, -10.605, 6.615], [-7.654, -7.954, 6.615], [-3.062, -10.605, 6.615], [-4.593, -7.954, 6.615], [-6.124, -5.303, 6.615], [-1.532, -7.954, 6.615], [-3.062, -5.303, 6.615], [-4.593, -13.256, 6.615], [-0.001, -5.303, 6.615], [-1.532, -2.652, 6.615], [-0.001, -10.605, 6.615], [-7.654, -11.488, 7.781], [-6.124, -8.837, 7.781], [-7.654, -6.186, 7.781], [-3.062, -8.837, 7.781], [-4.593, -6.186, 7.781], [-6.124, -14.139, 7.781], [-1.532, -6.186, 7.781], [-3.062, -3.535, 7.781], [-4.593, -11.488, 7.781], [-0.001, -3.535, 7.781], [-1.532, -11.488, 7.781], [-0.001, -8.837, 7.781], [-6.122, -12.372, 9.956], [-4.592, -9.72, 9.956], [-6.122, -7.07, 9.956], [-1.531, -9.72, 9.956], [-3.061, -7.07, 9.956], [-4.592, -4.418, 9.956], [0.0, -7.07, 9.956], [-1.531, -4.418, 9.956], [-3.061, -1.767, 9.956], [-7.653, -9.72, 9.956], [0.0, -1.767, 9.956], [-7.653, -4.418, 9.956], [-7.663, -11.48, 12.181], [-6.13, -8.866, 12.138], [-7.658, -6.192, 12.112], [-3.054, -8.85, 12.134], [-4.581, -6.182, 12.111], [-6.127, -3.527, 12.123], [-1.509, -6.177, 12.159], [-3.046, -3.525, 12.148], [-4.595, -11.492, 12.158], [-0.002, -3.544, 12.176], [-1.538, -0.886, 12.149], [-0.009, -8.825, 12.149], [-7.666, -13.248, 13.293], [-6.124, -10.618, 13.314], [-7.651, -7.969, 13.284], [-3.063, -10.608, 13.306], [-4.596, -7.964, 13.236], [-6.12, -5.303, 13.233], [-1.534, -7.953, 13.297], [-3.041, -5.293, 13.262], [-4.588, -2.668, 13.285], [-9.181, -10.603, 13.338], [-1.529, -2.64, 13.313], [-9.186, -5.297, 13.264], [-6.111, -12.423, 14.436], [-4.583, -9.706, 14.446], [-6.128, -7.08, 14.357], [-1.541, -9.729, 14.454], [-3.089, -7.072, 14.366], [-4.577, -4.441, 14.402], [-9.212, -12.383, 14.508], [-1.538, -4.39, 14.487], [-3.074, -1.757, 14.461], [-7.626, -9.729, 14.52], [-9.161, -7.026, 14.42], [-7.649, -4.416, 14.395], [-7.544, -12.385, 16.87], [-5.756, -8.538, 16.592], [-7.332, -6.089, 16.503], [-2.817, -8.423, 16.666], [-2.499, -5.784, 16.652], [-6.083, -14.506, 16.593], [-0.057, -5.292, 16.786], [-3.564, -3.314, 16.714], [-5.176, -11.195, 16.727], [0.572, -2.923, 16.829], [-1.508, -11.855, 16.736], [-0.03, -9.204, 16.682], [-10.021, -12.634, 18.948], [-7.086, -9.841, 19.003], [-13.965, -11.65, 18.424], [-10.845, -8.863, 18.982], [-8.629, -16.326, 19.139], [-14.835, -18.549, 19.218], [-12.381, -15.716, 18.862], [-12.078, -13.482, 22.226], [-9.387, -10.452, 22.316], [-6.821, -7.403, 22.242], [-13.33, -9.754, 22.247], [-10.774, -17.254, 22.308], [-8.107, -14.176, 22.322], [-14.636, -16.473, 22.387], [-14.245, -14.241, 25.504], [-11.621, -11.211, 25.504], [-8.997, -8.182, 25.504], [-6.374, -5.152, 25.504], [-12.933, -18.028, 25.504], [-10.309, -14.998, 25.504], [-7.686, -11.969, 25.504], [-9.872, -12.726, 28.707], [-7.248, -9.696, 28.707], [-13.808, -11.969, 28.707], [-11.184, -8.939, 28.707], [-8.56, -16.513, 28.707], [-15.12, -18.786, 28.707], [-12.496, -15.756, 28.707]]}, "structure_relaxed_by_DFT": {"cell_angstrom": [[-9.184, -5.302, 0.0], [0.0, -10.604, 0.0], [0.0, 0.0, 34.207]], "elements": ["Ti", "Ti", "Ti", "Ti", "Ti", "Ti", "Ti", "Ti", "Ti", "Ti", "Ti", "Ti", "C", "C", "C", "C", "C", "C", "C", "C", "C", "C", "C", "C", "Ti", "Ti", "Ti", "Ti", "Ti", "Ti", "Ti", "Ti", "Ti", "Ti", "Ti", "Ti", "Ga", "Ga", "Ga", "Ga", "Ga", "Ga", "Ga", "Ga", "Ga", "Ga", "Ga", "Ga", "Ti", "Ti", "Ti", "Ti", "Ti", "Ti", "Ti", "Ti", "Ti", "Ti", "Ti", "Ti", "C", "C", "C", "C", "C", "C", "C", "C", "C", "C", "C", "C", "Ti", "Ti", "Ti", "Ti", "Ti", "Ti", "Ti", "Ti", "Ti", "Ti", "Ti", "Ti", "Ga", "Ga", "Ga", "Ga", "Ga", "Ga", "Ga", "Ga", "Ga", "Ga", "Ga", "Ga", "Ca", "Ca", "Ca", "Ca", "Ca", "Ca", "Ca", "Ca", "Ca", "Ca", "Ca", "Ca", "Ca", "Ca", "Ca", "Ca", "Ca", "Ca", "Ca", "Ca", "Ca", "Ca", "Ca", "Ca", "Ca", "Ca", "Ca", "Ca"], "positions_angstrom": [[-6.123, -12.372, 5.5], [-4.592, -9.721, 5.5], [-6.123, -7.07, 5.5], [-1.531, -9.721, 5.5], [-3.062, -7.07, 5.5], [-4.592, -4.419, 5.5], [-0.001, -7.07, 5.5], [-1.531, -4.419, 5.5], [-3.062, -1.768, 5.5], [-7.654, -9.721, 5.5], [-0.001, -1.768, 5.5], [-7.654, -4.419, 5.5], [-7.654, -13.256, 6.615], [-6.124, -10.605, 6.615], [-7.654, -7.954, 6.615], [-3.062, -10.605, 6.615], [-4.593, -7.954, 6.615], [-6.124, -5.303, 6.615], [-1.532, -7.954, 6.615], [-3.062, -5.303, 6.615], [-4.593, -13.256, 6.615], [-0.001, -5.303, 6.615], [-1.532, -2.652, 6.615], [-0.001, -10.605, 6.615], [-7.654, -11.488, 7.781], [-6.124, -8.837, 7.781], [-7.654, -6.186, 7.781], [-3.062, -8.837, 7.781], [-4.593, -6.186, 7.781], [-6.124, -14.139, 7.781], [-1.532, -6.186, 7.781], [-3.062, -3.535, 7.781], [-4.593, -11.488, 7.781], [-0.001, -3.535, 7.781], [-1.532, -11.488, 7.781], [-0.001, -8.837, 7.781], [-6.122, -12.372, 9.956], [-4.592, -9.72, 9.956], [-6.122, -7.07, 9.956], [-1.531, -9.72, 9.956], [-3.061, -7.07, 9.956], [-4.592, -4.418, 9.956], [0.0, -7.07, 9.956], [-1.531, -4.418, 9.956], [-3.061, -1.767, 9.956], [-7.653, -9.72, 9.956], [0.0, -1.767, 9.956], [-7.653, -4.418, 9.956], [-7.658, -11.484, 12.184], [-6.125, -8.873, 12.139], [-7.658, -6.193, 12.117], [-3.054, -8.859, 12.136], [-4.58, -6.181, 12.113], [-6.124, -3.532, 12.136], [-1.508, -6.179, 12.158], [-3.046, -3.522, 12.154], [-4.59, -11.496, 12.17], [-0.001, -3.546, 12.176], [-1.538, -0.884, 12.155], [-0.01, -8.832, 12.149], [-7.667, -13.256, 13.295], [-6.118, -10.627, 13.322], [-7.646, -7.974, 13.272], [-3.064, -10.612, 13.315], [-4.588, -7.973, 13.236], [-6.118, -5.308, 13.239], [-1.537, -7.958, 13.294], [-3.04, -5.287, 13.252], [-4.582, -2.668, 13.293], [-9.179, -10.605, 13.338], [-1.525, -2.634, 13.32], [-9.192, -5.297, 13.27], [-6.11, -12.431, 14.451], [-4.584, -9.715, 14.456], [-6.12, -7.098, 14.342], [-1.55, -9.724, 14.465], [-3.08, -7.067, 14.356], [-4.575, -4.442, 14.412], [-9.207, -12.39, 14.488], [-1.53, -4.394, 14.468], [-3.057, -1.756, 14.478], [-7.629, -9.733, 14.505], [-9.149, -7.029, 14.421], [-7.653, -4.431, 14.391], [-7.618, -12.391, 16.8], [-5.804, -8.572, 16.586], [-7.215, -6.119, 16.491], [-2.911, -8.363, 16.665], [-2.578, -5.702, 16.598], [-6.134, -14.477, 16.586], [-0.113, -5.286, 16.78], [-3.641, -3.215, 16.721], [-5.211, -11.248, 16.749], [0.662, -2.962, 16.75], [-1.404, -11.824, 16.729], [-0.079, -9.193, 16.665], [-10.089, -12.623, 18.941], [-7.081, -9.883, 19.031], [-13.944, -11.668, 18.47], [-10.848, -8.811, 18.948], [-8.629, -16.344, 19.072], [-14.887, -18.569, 19.225], [-12.363, -15.753, 18.79], [-12.088, -13.473, 22.199], [-9.384, -10.429, 22.3], [-6.808, -7.375, 22.226], [-13.288, -9.724, 22.266], [-10.76, -17.235, 22.275], [-8.115, -14.165, 22.292], [-14.63, -16.475, 22.384], [-14.239, -14.233, 25.472], [-11.615, -11.204, 25.472], [-8.991, -8.174, 25.472], [-6.368, -5.144, 25.472], [-12.927, -18.02, 25.472], [-10.303, -14.991, 25.472], [-7.68, -11.961, 25.472], [-9.866, -12.718, 28.675], [-7.242, -9.689, 28.675], [-13.802, -11.961, 28.675], [-11.178, -8.931, 28.675], [-8.554, -16.506, 28.675], [-15.114, -18.778, 28.675], [-12.49, -15.748, 28.675]]}, "work_of_adhesion_is_capped": "The calculated work to part is larger than the metal's own work of cohesion, so the work of adhesion is the latter. The work to part is the interface's, and a margin of under about 0.1 J/m² doesn't settle which would break first.", "notes_on_the_results": {"warnings": ["The ceramic's top, from which the height is taken, is at its highest Ga, and 0.23 Å above the bare face's. Of the atoms in its outer 1 Å, 6 of 12 Ga have risen by 0.15 to 0.23 Å. The rest have kept their heights within 0.1 Å.", "Relaxed from where they part, the two sides would give 2.19 J/m². The work to part is less, since a side lies lower when it's relaxed as it was first made."]}, "run_times": ["search of a film's placings with PET-MAD (124 atoms): 100 s on 16 vCPUs (AMD EPYC).", "r²SCAN+rVV10 relaxation of a slab, 5 runs (28 to 124 atoms): 19 to 548 s each on 16 vCPUs (AMD EPYC)."]}